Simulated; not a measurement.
{"material": "Pd(001) on HfSiO₄(101) (zircon structure)", "family": "metal films on oxides and halides", "design": {"metal": "Pd(001)", "substrate": "HfSiO4(101)"}, "interface": "Pd(001) on HfSiO₄(101) (zircon structure)", "metal_structure": "fcc", "model": "A clean film on a clean face, at 0 K. It is strained to a common cell with at least six of its atoms to a layer, and never to a smaller one or a multiple of that, even where the two lattices match, so it usually meets the face at many different sites. The work of adhesion is the work to part them, or twice the metal's surface energy if that is less. The contact angle follows from it by the Young–Dupré equation.", "method": "r²SCAN+rVV10 with PAW at 450 eV, in the DFT code. The learned potential PET-MAD searched for the face's reconstruction and the film's placing, and DFT relaxed the lowest that it found, with the ceramic's lower half held and the film's outer layers rigid. There is no dipole correction. Each material's crystal and surface energy, and an insulator's band edges, were calculated once beforehand, and aren't among this design's timed runs.", "check_against_measurements": {"summary": "The work of adhesion was compared with published wetting, mostly read at second hand (Harding 1970, Ogino 1973, Li 1992, Gladkikh 2015, and others). Nearly all is of liquid drops, whose works were divided by 0.78, the median ratio of the liquids' measured tensions to the calculated surface energies. On 46 pairs, changes were 0.73 J/m² off, against 0.84 for predicting none, but changes of substrate alone were no better than predicting none, and Fe, Co and Ni on silica came out about 1 J/m² too low. So the least change is supported only for a change of metal. A single contact angle, fitted to all pairs, does better, at 0.60. Pairs that reacted in the laboratory were left out, though some are allowed here, such as Ti on MgO. The angle was not scored, and the height and the barrier are unchecked. Three pairs that were found later, on Y₂O₃ and BaTiO₃, were missed by 0.4 to 0.6 J/m², and leave those figures nearly as they are. Only 16 of the listed crystals were compared, so the rest are unchecked, as are films of Sb, Bi and compounds.", "properties": {"work of adhesion": {"bar": "missed, with an error in a change of 0.73 J/m² where at most 0.45 was allowed, and 73% of signs right where 80% were needed", "least_change_taken_as_resolved": "0.8 J/m²"}}, "failed": {"a work of adhesion's change between two substrates": "an error in a change of 0.68 J/m², against a bar of 0.45 and 0.60 for predicting no change"}}, "caution": "Some of these results are doubtful; see the notes after them.", "work_of_adhesion_J_per_m2": 1.55, "work_to_part_J_per_m2": 1.55, "work_to_part_before_sides_relax_J_per_m2": 1.85, "work_to_part_by_PET_MAD_J_per_m2": 1.08, "given_back_as_sides_relax_J_per_m2": {"film": 0.09, "ceramic": 0.2}, "contact_angle_degrees": 105, "metal_surface_energy_J_per_m2": 2.1, "ceramic_surface_energy_mean_of_both_faces_J_per_m2": 2.01, "first_layer_above_highest_ceramic_atom_angstrom": 2.11, "first_layer_to_nearest_ceramic_atom": {"Pd–Hf": {"least_angstrom": 2.62, "mean_angstrom": 2.96, "film_atoms": 8, "film_atoms_near_the_least": 5, "near_means_within_angstrom": 0.35}, "Pd–O": {"least_angstrom": 2.16, "mean_angstrom": 2.5, "film_atoms": 8, "film_atoms_near_the_least": 5, "near_means_within_angstrom": 0.35}, "Pd–Si": {"least_angstrom": 3.27, "mean_angstrom": 3.62, "film_atoms": 8, "film_atoms_near_the_least": 5, "near_means_within_angstrom": 0.35}}, "in_the_top_angstrom_of_a_cell_of_the_bare_face": "4 O, 1 Hf and 1 Si", "area_angstrom2": 58.3, "film_principal_strains": [0.0114, -0.0493], "angle_as_laid_between_film_shortest_in_plane_bond_and_face_shortest_repeat_degrees": 0.0, "k_mesh": [5, 3, 1], "electron_barrier_with_HSE06_edges_eV": 4.29, "ceramic_HSE06_gap_on_its_mesh_eV": 7.3, "barrier_range_over_the_middle_atoms_eV": 0.81, "barrier_definition": "The bulk's HSE06 conduction edge, lined up on the electrostatic potential at the slab's middle atoms, less the slab's r²SCAN+rVV10 Fermi level. The range is the span of those atoms' line-ups. That span is between single sites of a thin, relaxed slab, and isn't the mean's error. In 173 test designs the innermost atoms alone moved the mean by at most about 0.25 eV.", "bulk_HSE06_and_r2SCAN_edges_seconds_on_16_CPUs": 36, "structure_relaxed_by_PET_MAD": {"cell_angstrom": [[5.518, 0.0, 0.0], [2.295, 10.556, 0.0], [0.0, 0.0, 26.514]], "elements": ["Hf", "Hf", "O", "O", "O", "O", "O", "O", "O", "O", "Si", "Si", "Si", "Si", "O", "O", "O", "O", "O", "O", "O", "O", "Hf", "Hf", "Hf", "Hf", "O", "O", "O", "O", "O", "O", "O", "O", "Si", "Si", "Si", "Si", "O", "O", "O", "O", "O", "O", "O", "O", "Hf", "Hf", "Pd", "Pd", "Pd", "Pd", "Pd", "Pd", "Pd", "Pd", "Pd", "Pd", "Pd", "Pd", "Pd", "Pd", "Pd", "Pd", "Pd", "Pd", "Pd", "Pd", "Pd", "Pd", "Pd", "Pd", "Pd", "Pd", "Pd", "Pd", "Pd", "Pd", "Pd", "Pd"], "positions_angstrom": [[0.787, 1.461, 5.626], [4.694, 6.739, 5.626], [1.772, 3.197, 5.501], [5.679, 8.475, 5.501], [3.321, 5.29, 5.5], [4.933, 0.012, 5.5], [4.683, 2.662, 5.895], [3.071, 7.94, 5.895], [2.343, 0.309, 6.289], [6.25, 5.587, 6.289], [2.073, 4.594, 6.246], [5.98, 9.872, 6.246], [4.738, 2.62, 7.476], [3.127, 7.898, 7.476], [0.556, 1.631, 7.64], [4.463, 6.909, 7.64], [2.191, 4.507, 7.919], [6.098, 9.785, 7.919], [3.47, 2.039, 8.279], [1.858, 7.317, 8.279], [4.924, 4.003, 8.279], [3.313, 9.281, 8.279], [2.064, 0.515, 8.593], [5.97, 5.793, 8.593], [3.153, 3.801, 9.645], [7.062, 9.065, 9.654], [0.314, 0.29, 10.015], [4.222, 5.575, 10.019], [1.777, 2.246, 10.044], [5.674, 7.53, 10.051], [1.44, 5.078, 10.314], [5.339, 10.324, 10.324], [4.681, 2.683, 10.641], [3.054, 7.96, 10.686], [0.465, 1.688, 10.812], [4.367, 6.969, 10.832], [1.548, 4.983, 11.958], [5.472, 10.251, 11.963], [2.888, 4.039, 11.935], [6.803, 9.306, 11.969], [0.487, 1.607, 12.42], [4.399, 6.891, 12.44], [5.83, 4.308, 12.707], [4.219, 9.591, 12.736], [3.336, 1.146, 12.649], [1.732, 6.403, 12.712], [4.394, 2.916, 12.718], [2.775, 8.15, 12.788], [8.317, 11.882, 14.702], [11.052, 11.906, 14.791], [12.283, 14.441, 15.195], [12.247, 17.162, 14.9], [12.032, 19.98, 14.944], [9.537, 14.392, 15.042], [14.981, 17.157, 14.919], [14.78, 19.944, 15.052], [8.335, 10.583, 17.048], [11.078, 10.574, 17.098], [10.905, 13.199, 17.091], [10.86, 15.882, 17.02], [10.726, 18.51, 16.972], [13.697, 13.188, 17.086], [13.641, 15.871, 17.037], [13.474, 18.498, 16.983], [9.632, 11.9, 19.068], [12.391, 11.9, 19.068], [12.275, 14.539, 19.068], [12.159, 17.178, 19.068], [12.043, 19.817, 19.068], [9.516, 14.539, 19.068], [14.918, 17.178, 19.068], [14.803, 19.817, 19.068], [8.31, 10.581, 21.014], [11.07, 10.581, 21.014], [10.954, 13.22, 21.014], [10.838, 15.859, 21.014], [10.722, 18.498, 21.014], [13.713, 13.22, 21.014], [13.597, 15.859, 21.014], [13.481, 18.498, 21.014]]}, "structure_relaxed_by_DFT": {"cell_angstrom": [[5.518, 0.0, 0.0], [2.295, 10.556, 0.0], [0.0, 0.0, 26.514]], "elements": ["Hf", "Hf", "O", "O", "O", "O", "O", "O", "O", "O", "Si", "Si", "Si", "Si", "O", "O", "O", "O", "O", "O", "O", "O", "Hf", "Hf", "Hf", "Hf", "O", "O", "O", "O", "O", "O", "O", "O", "Si", "Si", "Si", "Si", "O", "O", "O", "O", "O", "O", "O", "O", "Hf", "Hf", "Pd", "Pd", "Pd", "Pd", "Pd", "Pd", "Pd", "Pd", "Pd", "Pd", "Pd", "Pd", "Pd", "Pd", "Pd", "Pd", "Pd", "Pd", "Pd", "Pd", "Pd", "Pd", "Pd", "Pd", "Pd", "Pd", "Pd", "Pd", "Pd", "Pd", "Pd", "Pd"], "positions_angstrom": [[0.787, 1.461, 5.626], [4.694, 6.739, 5.626], [1.772, 3.197, 5.501], [5.679, 8.475, 5.501], [3.321, 5.29, 5.5], [4.933, 0.012, 5.5], [4.683, 2.662, 5.895], [3.071, 7.94, 5.895], [2.343, 0.309, 6.289], [6.25, 5.587, 6.289], [2.073, 4.594, 6.246], [5.98, 9.872, 6.246], [4.738, 2.62, 7.476], [3.127, 7.898, 7.476], [0.556, 1.631, 7.64], [4.463, 6.909, 7.64], [2.191, 4.507, 7.919], [6.098, 9.785, 7.919], [3.47, 2.039, 8.279], [1.858, 7.317, 8.279], [4.924, 4.003, 8.279], [3.313, 9.281, 8.279], [2.064, 0.515, 8.593], [5.97, 5.793, 8.593], [3.158, 3.796, 9.645], [7.066, 9.06, 9.657], [0.313, 0.292, 10.007], [4.22, 5.577, 10.012], [1.774, 2.249, 10.038], [5.67, 7.529, 10.048], [1.439, 5.076, 10.295], [5.337, 10.324, 10.301], [4.677, 2.681, 10.627], [3.048, 7.958, 10.674], [0.46, 1.691, 10.806], [4.359, 6.972, 10.83], [1.549, 4.988, 11.937], [5.467, 10.249, 11.938], [2.892, 4.045, 11.919], [6.805, 9.308, 11.942], [0.482, 1.611, 12.412], [4.384, 6.89, 12.439], [5.836, 4.294, 12.677], [4.216, 9.58, 12.698], [3.343, 1.147, 12.612], [1.731, 6.408, 12.68], [4.384, 2.922, 12.72], [2.763, 8.154, 12.795], [8.334, 11.874, 14.647], [11.065, 11.9, 14.758], [12.313, 14.429, 15.157], [12.128, 17.134, 14.853], [12.074, 19.944, 14.921], [9.579, 14.398, 14.996], [14.864, 17.176, 14.892], [14.821, 19.942, 15.022], [8.345, 10.585, 17.004], [11.075, 10.559, 17.06], [10.948, 13.19, 17.052], [10.846, 15.877, 16.963], [10.752, 18.497, 16.926], [13.745, 13.184, 17.038], [13.635, 15.868, 16.991], [13.489, 18.48, 16.927], [9.648, 11.893, 18.995], [12.407, 11.893, 18.995], [12.291, 14.532, 18.995], [12.176, 17.171, 18.995], [12.06, 19.81, 18.995], [9.532, 14.532, 18.995], [14.935, 17.171, 18.995], [14.819, 19.81, 18.995], [8.326, 10.574, 20.941], [11.086, 10.574, 20.941], [10.97, 13.213, 20.941], [10.854, 15.852, 20.941], [10.738, 18.491, 20.941], [13.729, 13.213, 20.941], [13.613, 15.852, 20.941], [13.497, 18.491, 20.941]]}, "notes_on_the_results": {"warnings": ["The first layer's atoms have moved sideways against one another by 0.6 Å in rms, so that layer has turned or rearranged under the rest of the film, and the results are for that structure. In PET-MAD this placing takes 1.08 J/m² to part, against a median of 1.08 for all 16.", "Relaxed from where they part, the two sides would give 1.60 J/m². The work to part is less, since a side lies lower when it's relaxed as it was first made."]}, "run_times": ["search of a film's placings with PET-MAD (80 atoms): 65 s on 16 vCPUs (Intel Xeon).", "r²SCAN+rVV10 relaxation of a slab, 5 runs (32 to 80 atoms): 84 to 307 s each on 16 vCPUs (AMD EPYC, Intel Xeon).", "r²SCAN+rVV10 levels of a slab (80 atoms): 159 s on 16 vCPUs (AMD EPYC)."]}